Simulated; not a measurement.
{"formula": "Y2Mg3Fe2", "space_group": "Cmmm", "property": "electric field gradients and quadrupole couplings", "method": {"name": "r²SCAN", "program": "dft", "known_error": "In our tests on 74 crystals, none a known magnet or with a U, 83 quadrupole couplings lay typically 10% from the measured ones, but small ones can be far off, and in four salts with nearly degenerate d orbitals Fe's Mössbauer splittings were mostly 1.6 to 3 times too large."}, "notes": ["The gradients are for atoms at rest. Vzz is the tensor's principal value of largest size. A coupling is the size of eQVzz/h, for the isotope's tabulated quadrupole moment Q (Stone, IAEA, INDC(NDS)-0833, 2021). A site's number counts its element's sites in the structure's order.", "The gradients are those of the magnetic state, whose order, uneven filling of the orbitals or slight distortion can give a site a gradient or an asymmetry that the structure's symmetry forbids. Where it makes a site's atoms differ, the largest is given. An NQR line leaves out the hyperfine field of that order, which would split it.", "The remaining notes are on the crystal's structure and ground state.", "r²SCAN puts the magnetic metals Cr, Fe and Co too low in energy beside many of their compounds, so one that has been made can seem unstable, most of all where that element is among its competing phases.", "r²SCAN can give a metal moments that are too large, or that the real one lacks, and can choose the wrong order."], "caution": "Some of these results are doubtful; see the notes after them.", "values": {"sites": {"Y": {"Vzz_1e21_V_per_m2": 2.42, "asymmetry": 0.9}, "Mg1": {"Vzz_1e21_V_per_m2": -0.83, "asymmetry": 0.18, "Vzz_axis": "along b", "isotope": "25Mg", "quadrupole_coupling_size_MHz": 3.98, "highest_NQR_line_MHz": 1.19}, "Mg2": {"Vzz_1e21_V_per_m2": -0.8, "asymmetry": 0.25, "Vzz_axis": "along b (towards a neighbouring Fe)", "isotope": "25Mg", "quadrupole_coupling_size_MHz": 3.84, "highest_NQR_line_MHz": 1.14}, "Fe": {"Vzz_1e21_V_per_m2": 7.47, "asymmetry": 0.04}}}, "structure": {"cell": {"a": 4.016, "b": 21.41, "c": 3.674}, "sites": [["Y", "4i", 0, 0.1721, 0], ["Mg", "2a", 0, 0, 0], ["Mg", "4j", 0, 0.4212, 0.5], ["Fe", "4j", 0, 0.2806, 0.5]], "relaxed_in": "r²SCAN", "starting_structure": "a calculated one from the Open Quantum Materials Database"}, "ground_state": {"method": "r²SCAN", "program": "dft", "energy_above_hull_meV_per_atom": 113, "magnetic_order": "antiferromagnetic"}, "notes_on_the_results": {"notes": ["At Y and Fe, a coarser mesh of k-points may change the gradient by up to a quarter, or by 0.04 × 10²¹ V/m² where it is small.", "Where the asymmetry is near 1, Vzz's sign and axis say little."]}, "run_times": {"this_property": ["r²SCAN single point with electric field gradients, 2 runs (14 atoms, spin-polarised): 30 s (308 k-points) and 49 s (576 k-points) on 16 vCPUs (AMD EPYC)."]}}